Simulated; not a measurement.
{"formula": "Ni(OH)2", "space_group": "P-3m1", "property": "Bader charges", "method": {"name": "r²SCAN+U+rVV10 (U = 2.4 eV on Ni), with Bader's analysis of the density", "program": "our DFT code", "known_error": "In our tests on over 100 crystals, our DFT code's and VASP's mean charges of an element differed by 0.01 e in the median, and by about 0.3 e at most, in perchlorates, where our DFT code's match a calculation with all the electrons."}, "notes": ["A Bader charge is not an oxidation state: in a salt it's usually smaller, and in an alloy it also counts how the atoms share the space.", "Our own script averages the atoms' charges, and gives any maximum of the density on a bond between two like atoms of a non-metal or metalloid to those atoms.", "The remaining notes are on the crystal's structure and ground state.", "In our tests on oxides of divalent Mn or Ni, the gap in r²SCAN with a U was mostly too narrow, by up to 1.8 eV.", "r²SCAN+U+rVV10 can choose the wrong magnetic order, or give one to a crystal that really has none."], "values": {"mean_charges_e": {"Ni": 1.36, "O": -1.25, "H": 0.57}, "mean_basin_volumes_Å3": {"Ni": 9.0, "O": 12.5, "H": 1.9}}, "structure": {"cell": {"a": 3.124, "c": 4.474}, "sites": [["Ni", "1a", 0, 0, 0], ["O", "2d", "1/3", "2/3", 0.2267], ["H", "2d", "1/3", "2/3", 0.4421]], "relaxed_in": "r²SCAN+U+rVV10 (U = 2.4 eV on Ni)", "starting_structure": "a calculated one from the Materials Project"}, "ground_state": {"method": "r²SCAN+U+rVV10", "program": "our DFT code", "energy_above_hull_meV_per_atom": 0, "magnetic_order": "antiferromagnetic"}, "run_times": {"this_property": ["Our DFT code, r²SCAN+U+rVV10 single point with Bader charges (10 atoms, 576 k-points, spin-polarised): 26 s on 4 vCPUs (AMD EPYC)."]}}